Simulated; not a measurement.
{"formula": "Pt6CuZn5", "space_group": "Immm", "property": "plasma frequency and Fermi velocity", "method": {"name": "r²SCAN", "program": "The DFT code and BoltzTraP2 26.3.1", "known_error": "In our tests on 28 metals, its plasma frequencies missed the measured ones by 13% in the median and were mostly too high, most of all in the magnets Fe and FeSn, at 1.7 and 2.6 times the measured."}, "notes": ["BoltzTraP2 interpolated the bands from 1513 irreducible k-points. The sums over the Fermi surface are at 300 K, without spin–orbit coupling. The plasma frequency is Drude's, unscreened. All electrons are taken to have one mean free path λ, which isn't calculated. Correlations that make electrons heavier are left out."], "values": {"plasma_frequency_eV": 6.45, "rms_fermi_velocity_1e5_m_per_s": 9.66, "resistivity_times_mean_free_path_1e-16_ohm_m2": 12.0, "lowest_plasma_frequency_eV": 5.8, "highest_plasma_frequency_eV": 7.54, "resistivity_times_mean_free_path_along_best_axis_1e-16_ohm_m2": 9.24, "resistivity_times_mean_free_path_along_worst_axis_1e-16_ohm_m2": 14.5}, "structure": {"cell": {"a": 4.03, "b": 6.901, "c": 12.093}, "sites": [["Pt", "4g", 0, 0.2525, 0], ["Pt", "8l", 0, 0.2489, 0.3333], ["Cu", "2b", 0, 0.5, 0.5], ["Zn", "2c", 0.5, 0.5, 0], ["Zn", "4i", 0, 0, 0.1627], ["Zn", "4j", 0.5, 0, 0.3323]], "relaxed_in": "r²SCAN", "starting_structure": "a calculated one from the Alexandria database"}, "ground_state": {"method": "r²SCAN", "program": "dft", "energy_above_hull_meV_per_atom": 0, "magnetic_order": "none"}, "notes_on_the_results": {"notes": ["The plasma frequency is 7.54 eV along b, 5.85 along c and 5.80 along a, with a root mean square of 6.45. On their own k-mesh, these sums have 0.24 states per eV and atom at the Fermi level.", "The resistivity times λ is 9.24 × 10⁻¹⁶ Ω m² along b, 13.9 along c and 14.5 along a, with a harmonic mean of 12.0."]}, "run_times": {"this_property": ["r²SCAN single point with band energies, 8 runs (12 atoms, 300 k-points): from 12 s (bands at 93 k-points) to 38 s (bands at 320 k-points) on 16 vCPUs (AMD EPYC), summing to 3.5 min.", "BoltzTraP2, band interpolation and Boltzmann transport, 4 runs (12 atoms, 6 bands): from 15 s (93 irreducible k-points) to 33 s (1,513 irreducible k-points) on 4 vCPUs (AMD EPYC), summing to 81 s.", "Together these used 61 vCPU-minutes."]}}